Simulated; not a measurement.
{"formula": "BiAl2Se4", "space_group": "P4/nnc", "property": "Bader charges", "method": {"name": "r²SCAN+rVV10, with Bader's analysis of the density", "program": "our DFT code", "known_error": "In our tests on over 100 crystals, our DFT code's and VASP's mean charges of an element differed by 0.01 e in the median, and by about 0.3 e at most, in perchlorates, where our DFT code's match a calculation with all the electrons."}, "notes": ["A Bader charge is not an oxidation state: in a salt it's usually smaller, and in an alloy it also counts how the atoms share the space.", "Our own script averages the atoms' charges, and gives any maximum of the density on a bond between two like atoms of a non-metal or metalloid to those atoms.", "The values leave out spin–orbit coupling.", "The remaining notes are on the crystal's structure and ground state.", "Without spin–orbit coupling, the gap in r²SCAN+rVV10 of a compound of Pb, Bi or Po can be far wider than the real one, as it is in PbTe and Bi₂Te₃.", "With spin–orbit coupling a gap in r²SCAN+rVV10 is usually too narrow, so it needn't be nearer the real one than the gap without."], "caution": "The crystal's structure or ground state is in some doubt; see the notes after the results.", "values": {"mean_charges_e": {"Bi": 0.86, "Al": 2.22, "Se": -1.33}, "mean_basin_volumes_Å3": {"Bi": 29.4, "Al": 6.1, "Se": 36.2}}, "structure": {"origin_choice": 2, "cell": {"a": 7.793, "c": 12.445}, "sites": [["Bi", "4e", 0.25, 0.25, 0.1235], ["Al", "4c", 0.25, 0.75, 0.75], ["Al", "4d", 0.25, 0.75, 0], ["Se", "16k", 0.0785, 0.5893, 0.1253]], "relaxed_in": "r²SCAN+rVV10", "starting_structure": "a calculated one from the Materials Project"}, "ground_state": {"method": "r²SCAN+rVV10", "program": "our DFT code", "energy_above_hull_meV_per_atom": 0, "magnetic_order": "none"}, "notes_on_the_results": {"notes": ["The remaining notes are on the crystal's structure and ground state.", "The ground state's band edges weren't searched for again with spin–orbit coupling, so its gap with that may be too wide."]}, "run_times": {"this_property": ["Our DFT code, r²SCAN+rVV10 single point with Bader charges (28 atoms, 75 k-points): 22 s on 16 vCPUs (AMD EPYC)."]}}